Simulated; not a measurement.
{"material": "amorphous SiO₂/largely crystalline HfO₂ with an oxide layer of 75% Al and 25% Sc", "family": "dipole layers between amorphous silica and largely crystalline hafnia", "design": {"dopant": "Sc", "codopant": "Al", "share": 75}, "added_cations_1e14_per_cm2": {"Al": 5.44, "Sc": 1.81}, "method": "Learned potentials made this structure. NEP89 quenched the two films, and PET-MAD relaxed them, and then, with every mass set to 25 u, melted the middle of the stack at 5000 K, held it at 3200 K for 4.5 ps, cooled it to 1400 K in 9 ps and then to 100 K, and relaxed it. r²SCAN at 500 eV (PAW, Γ point, dipole correction) then relaxed it for up to 12 steps, towards 0.12 eV/Å. Atoms tagged 0 stayed where the potentials put them, and those tagged 2 moved as one body. The undoped stacks' and crystalline oxides' values were calculated beforehand in the DFT code, with the same PAW files. A threshold shift is the vacuum step of a blank, which is the same stack with a layer of HfO₂, less this stack's.", "check_against_measurements": "This method missed its check: for six elements, differences between mean shifts were 0.32 V off, where 0.25 was allowed and predicting no change gives 0.44. That supports a large change's direction, and not its size. The other quantities are unchecked. Measured with Al alone, in other stacks: +40 mV for each 10¹⁴/cm² (Suarez-Segovia et al., IEEE Electron Device Letters), and +0.12 V for 0.56 nm of its oxide (Zheng et al., IEEE Transactions on Electron Devices, 2022). Measured with Sc alone, in other stacks: −0.05 V for a whole film of its oxide, with fixed charge taken out (Adachi et al., ECS Transactions 11(4), 157, 2007).", "limits": "There is no silicon channel, gate metal or fixed charge, and the layer was put at the interface by hand. The potentials have no explicit long-range electrostatics. PET-MAD's energies favour large dipoles more than r²SCAN's do, so it probably exaggerates differences between layers. The slab's free faces can set its gap. The melt's height is fixed by an assumed volume for each oxide, which the added thickness mostly repeats.", "note": "This is one small glass. Its step scatters from glass to glass by 0.6 to 1.2 V, depending on the layer, so only the mean of many is a prediction. A state's shares are as the DFT code divides it among the atoms, and another division would give other shares.", "zero_of_the_shifts": "The blank only adds HfO₂ to HfO₂, which should shift nothing, yet its vacuum step lies 0.26 ± 0.05 V from that of the stack with no layer, for an unknown cause. So the zero of these shifts is unsure by about that much, and those from the blank were mostly more negative than the measured ones.", "threshold_shift_of_all_cells_V": {"mean": 0.098, "standard_error": 0.076, "cells": 128, "mean_from_the_stack_with_no_layer": 0.363}, "r2SCAN": {"vacuum_step_hafnia_less_silica_eV": -1.12, "slab_gap_eV": 4.127, "highest_filled_state_shares": {"O": 0.95, "Si": 0.0, "Hf": 0.01, "Al": 0.03, "Sc": 0.01}, "lowest_empty_state_shares": {"O": 0.4, "Si": 0.0, "Hf": 0.59, "Al": 0.0, "Sc": 0.01}, "threshold_shift_V": 0.372, "largest_force_left_eV_per_angstrom": 0.066, "dopants": {"Al": {"effective_coordination_number": 4.15, "oxygen_bond_angstrom": 1.801, "share_of_its_oxygens_on_Si": 0.23, "share_of_its_oxygens_on_Hf": 0.64}, "Sc": {"effective_coordination_number": 5.41, "oxygen_bond_angstrom": 2.116, "share_of_its_oxygens_on_Si": 0.4, "share_of_its_oxygens_on_Hf": 0.4}}, "Si_O_Si_bridges": 45, "oxygens_on_one_Si": 6, "O_O_bonds": 0}, "structure_from_the_learned_potentials": {"cell_angstrom": [10.5, 10.5, 28.0], "elements": "O Si Si O Si Si O O O O O O O O Si Si O Si O O Si O Si O O O O O O O O O Si Si Si Si O Si O O O O O O O O O Si Si Si O O Si O Si Si Si O O Si O Si O O O O O O O O Si O O O O Hf O Hf Hf O O Hf O O Hf O O O O O O O O O Hf O O O O Hf Hf O Hf Hf Hf O O Hf O Hf O O Hf Hf Hf O Hf O Hf Hf O Hf O O O O O O O O O O O O Hf O O Hf O O Hf Hf O O O O O O Al Al O O Sc O O O O Sc O O Al Al Al Al", "tags": "00111101010010011110101010000111100000111001111110000100010111100000100121211221211121122222111212121221122221222221121211111112212111122221121211111111111111111111", "positions_angstrom": [[3.792, 8.636, 7.452], [7.759, 6.128, 5.719], [9.53, 2.908, 9.195], [5.534, 8.984, 12.102], [0.107, 8.63, 8.75], [2.239, 9.215, 10.564], [2.529, 9.743, 5.523], [4.119, 5.08, 9.64], [0.84, 8.974, 7.326], [9.561, 7.377, 8.794], [9.82, 1.981, 7.854], [0.315, 0.647, 5.834], [1.288, 8.194, 9.765], [5.934, 2.507, 5.428], [5.158, 8.145, 8.193], [5.945, 0.045, 11.788], [8.173, 2.451, 9.917], [3.211, 1.033, 8.921], [4.687, 1.052, 12.075], [5.305, 6.587, 7.811], [1.514, 2.184, 14.412], [7.894, 6.068, 7.33], [4.918, 4.952, 11.059], [7.062, 10.428, 5.383], [5.81, 2.636, 9.878], [6.581, 5.103, 5.271], [7.075, 1.338, 7.581], [5.059, 8.904, 5.145], [7.426, 7.683, 5.31], [5.102, 8.144, 9.774], [1.214, 10.335, 11.242], [6.336, 0.216, 10.157], [7.019, 3.191, 10.833], [0.003, 4.905, 5.858], [1.467, 10.311, 6.607], [2.9, 5.617, 5.652], [6.392, 8.9, 7.45], [5.436, 4.038, 5.736], [4.218, 3.737, 11.887], [3.103, 8.316, 11.554], [7.266, 2.733, 12.327], [0.161, 3.307, 5.704], [8.515, 2.015, 5.532], [4.797, 6.394, 11.794], [2.49, 2.141, 13.07], [0.159, 2.129, 10.119], [2.998, 2.005, 10.253], [10.333, 0.581, 10.533], [6.085, 1.344, 8.926], [7.073, 1.446, 5.962], [10.377, 5.223, 7.457], [4.625, 1.343, 8.16], [3.629, 8.592, 5.816], [9.192, 4.562, 9.344], [6.535, 8.962, 5.812], [9.963, 1.967, 6.234], [4.356, 5.309, 8.076], [1.698, 1.433, 15.891], [9.2, 5.596, 5.137], [3.58, 2.23, 11.816], [3.219, 10.069, 9.629], [4.654, 7.908, 11.306], [9.964, 10.03, 9.33], [1.372, 5.433, 5.184], [4.016, 4.548, 5.065], [2.956, 5.472, 7.277], [5.168, 4.098, 7.351], [2.117, 0.875, 7.681], [4.359, 7.909, 15.743], [3.246, 7.139, 5.244], [9.157, 5.873, 8.309], [9.493, 0.495, 11.867], [4.306, 7.494, 22.935], [1.82, 9.573, 13.675], [0.809, 10.308, 22.89], [6.033, 0.17, 18.792], [4.346, 9.25, 19.345], [0.808, 3.688, 21.4], [4.309, 8.94, 21.413], [9.628, 3.995, 17.301], [6.06, 5.103, 20.919], [2.508, 5.33, 18.75], [0.804, 6.432, 19.19], [7.744, 6.552, 19.118], [4.307, 3.687, 21.403], [8.268, 0.401, 15.221], [0.745, 9.201, 19.286], [6.06, 10.353, 20.929], [0.807, 5.054, 22.875], [7.806, 10.307, 22.89], [7.81, 5.055, 22.875], [2.558, 5.102, 20.919], [7.786, 3.977, 19.165], [7.879, 1.28, 18.984], [2.578, 10.337, 18.866], [7.805, 2.25, 22.931], [2.33, 6.3, 14.344], [7.805, 7.494, 22.934], [6.158, 4.144, 17.166], [6.057, 6.35, 22.505], [7.778, 8.028, 17.601], [4.306, 2.248, 22.933], [0.808, 8.942, 21.416], [0.769, 2.746, 17.402], [7.882, 2.703, 17.395], [2.558, 2.573, 21.118], [9.558, 7.827, 21.124], [7.808, 8.941, 21.414], [9.556, 10.354, 20.934], [6.038, 5.452, 18.747], [6.057, 7.827, 21.122], [2.557, 10.354, 20.931], [9.557, 6.348, 22.505], [9.556, 1.106, 22.514], [2.557, 6.349, 22.505], [9.462, 6.805, 17.346], [9.498, 5.36, 18.816], [0.808, 2.25, 22.93], [9.559, 0.189, 18.848], [6.057, 1.102, 22.512], [9.623, 1.495, 17.108], [0.68, 7.858, 17.669], [5.97, 9.201, 17.493], [6.122, 1.606, 17.326], [6.274, 6.724, 17.122], [7.265, 8.22, 15.22], [7.83, 9.269, 19.279], [9.557, 2.575, 21.12], [4.312, 10.306, 22.887], [1.875, 6.257, 16.927], [4.309, 5.053, 22.876], [4.194, 6.581, 18.578], [0.882, 3.878, 19.199], [9.482, 9.364, 17.34], [2.454, 8.158, 14.896], [9.558, 5.102, 20.918], [6.056, 2.574, 21.119], [7.806, 3.689, 21.401], [2.558, 7.828, 21.123], [4.345, 4.026, 19.159], [4.48, 2.846, 17.329], [2.558, 1.104, 22.513], [2.579, 3.919, 17.141], [0.808, 7.494, 22.934], [5.971, 5.593, 14.569], [4.557, 3.164, 15.401], [1.191, 3.701, 14.934], [0.76, 8.561, 15.811], [6.083, 4.038, 15.233], [4.416, 8.165, 17.623], [6.536, 4.756, 10.859], [0.997, 1.182, 18.706], [8.264, 1.798, 13.755], [7.07, 0.115, 12.985], [3.982, 1.186, 18.462], [2.701, 8.879, 17.472], [0.127, 1.368, 13.951], [10.208, 10.389, 15.63], [9.613, 9.302, 13.861], [7.572, 3.04, 15.263], [5.918, 7.082, 15.387], [7.889, 9.503, 14.216], [2.104, 5.088, 15.564], [0.317, 10.227, 12.957]]}, "structure_after_r2SCAN": {"cell_angstrom": [10.5, 10.5, 28.0], "elements": "O Si Si O Si Si O O O O O O O O Si Si O Si O O Si O Si O O O O O O O O O Si Si Si Si O Si O O O O O O O O O Si Si Si O O Si O Si Si Si O O Si O Si O O O O O O O O Si O O O O Hf O Hf Hf O O Hf O O Hf O O O O O O O O O Hf O O O O Hf Hf O Hf Hf Hf O O Hf O Hf O O Hf Hf Hf O Hf O Hf Hf O Hf O O O O O O O O O O O O Hf O O Hf O O Hf Hf O O O O O O Al Al O O Sc O O O O Sc O O Al Al Al Al", "tags": "00111101010010011110101010000111100000111001111110000100010111100000100121211221211121122222111212121221122221222221121211111112212111122221121211111111111111111111", "positions_angstrom": [[3.792, 8.636, 7.452], [7.759, 6.128, 5.719], [9.55, 2.94, 9.178], [5.523, 9.026, 12.092], [0.098, 8.638, 8.742], [2.249, 9.226, 10.532], [2.529, 9.743, 5.523], [4.099, 5.115, 9.637], [0.84, 8.974, 7.326], [9.558, 7.386, 8.776], [9.82, 1.981, 7.854], [0.315, 0.647, 5.834], [1.282, 8.209, 9.756], [5.934, 2.507, 5.428], [5.158, 8.145, 8.193], [5.97, 0.064, 11.718], [8.199, 2.468, 9.895], [3.217, 1.039, 8.904], [4.736, 1.089, 12.004], [5.305, 6.587, 7.811], [1.597, 2.278, 14.263], [7.894, 6.068, 7.33], [4.955, 5.005, 11.021], [7.062, 10.428, 5.383], [5.834, 2.651, 9.833], [6.581, 5.103, 5.271], [7.075, 1.338, 7.581], [5.059, 8.904, 5.145], [7.426, 7.683, 5.31], [5.107, 8.164, 9.769], [1.227, 10.385, 11.143], [6.348, 0.205, 10.092], [7.034, 3.243, 10.769], [0.003, 4.905, 5.858], [1.467, 10.311, 6.607], [2.9, 5.617, 5.652], [6.392, 8.9, 7.45], [5.436, 4.038, 5.736], [4.302, 3.768, 11.838], [3.101, 8.328, 11.535], [7.258, 2.839, 12.277], [0.161, 3.307, 5.704], [8.515, 2.015, 5.532], [4.834, 6.429, 11.776], [2.537, 2.204, 12.927], [0.22, 2.192, 10.057], [3.026, 2.041, 10.199], [10.353, 0.643, 10.443], [6.084, 1.346, 8.904], [7.073, 1.446, 5.962], [10.377, 5.223, 7.457], [4.625, 1.343, 8.16], [3.629, 8.592, 5.816], [9.206, 4.582, 9.347], [6.535, 8.962, 5.812], [9.963, 1.967, 6.234], [4.356, 5.309, 8.076], [1.853, 1.541, 15.718], [9.2, 5.596, 5.137], [3.652, 2.276, 11.729], [3.242, 10.074, 9.61], [4.661, 7.938, 11.297], [9.954, 10.05, 9.292], [1.372, 5.433, 5.184], [4.016, 4.548, 5.065], [2.956, 5.472, 7.277], [5.168, 4.098, 7.351], [2.117, 0.875, 7.681], [4.505, 7.965, 15.488], [3.246, 7.139, 5.244], [9.157, 5.873, 8.309], [9.536, 0.642, 11.79], [4.439, 7.649, 22.655], [1.924, 9.763, 13.574], [0.941, 10.463, 22.61], [6.169, 0.282, 18.514], [4.457, 9.373, 19.052], [0.941, 3.843, 21.12], [4.441, 9.095, 21.133], [9.757, 4.123, 17.052], [6.193, 5.258, 20.638], [2.656, 5.462, 18.482], [0.937, 6.558, 18.939], [7.87, 6.69, 18.866], [4.44, 3.842, 21.122], [8.378, 0.46, 15.036], [0.898, 9.342, 19.015], [6.193, 10.508, 20.648], [0.94, 5.209, 22.595], [7.938, 10.463, 22.609], [7.943, 5.21, 22.595], [2.691, 5.257, 20.639], [7.904, 4.121, 18.894], [8.013, 1.418, 18.728], [2.707, 10.476, 18.575], [7.938, 2.405, 22.651], [2.417, 6.431, 14.108], [7.938, 7.65, 22.654], [6.281, 4.245, 16.883], [6.19, 6.505, 22.225], [7.9, 8.134, 17.34], [4.439, 2.403, 22.653], [0.941, 9.097, 21.135], [0.896, 2.889, 17.163], [8.013, 2.822, 17.145], [2.691, 2.728, 20.838], [9.691, 7.982, 20.843], [7.94, 9.096, 21.134], [9.689, 10.509, 20.653], [6.172, 5.559, 18.471], [6.19, 7.982, 20.842], [2.69, 10.509, 20.651], [9.69, 6.504, 22.225], [9.689, 1.262, 22.234], [2.69, 6.505, 22.225], [9.588, 6.92, 17.091], [9.618, 5.494, 18.548], [0.94, 2.405, 22.65], [9.69, 0.334, 18.591], [6.19, 1.258, 22.232], [9.764, 1.618, 16.856], [0.786, 7.973, 17.437], [6.088, 9.308, 17.217], [6.26, 1.713, 17.066], [6.427, 6.8, 16.857], [7.408, 8.272, 15.003], [7.939, 9.415, 19.0], [9.69, 2.73, 20.839], [4.444, 10.461, 22.607], [1.998, 6.392, 16.677], [4.442, 5.209, 22.595], [4.322, 6.717, 18.295], [1.031, 4.012, 18.928], [9.614, 9.473, 17.117], [2.568, 8.278, 14.726], [9.691, 5.257, 20.638], [6.189, 2.73, 20.839], [7.939, 3.844, 21.12], [2.691, 7.983, 20.843], [4.477, 4.159, 18.881], [4.614, 2.952, 17.042], [2.69, 1.26, 22.233], [2.727, 4.062, 16.855], [0.94, 7.649, 22.654], [6.135, 5.663, 14.294], [4.733, 3.208, 15.113], [1.262, 3.804, 14.754], [0.83, 8.608, 15.567], [6.243, 4.102, 14.945], [4.534, 8.295, 17.347], [6.558, 4.812, 10.733], [1.127, 1.316, 18.459], [8.386, 1.847, 13.571], [7.154, 0.151, 12.827], [4.112, 1.315, 18.196], [2.831, 9.03, 17.126], [0.201, 1.48, 13.824], [10.324, 10.459, 15.436], [9.722, 9.37, 13.66], [7.742, 3.134, 15.046], [6.058, 7.136, 15.134], [8.007, 9.567, 14.023], [2.18, 5.219, 15.327], [0.414, 10.351, 12.836]]}, "run_times": ["melt and quench of 2 cells with the learned potential PET-MAD, 64 runs (164 atoms): 2,439 to 7,395 s each on 4 vCPUs (AMD EPYC, Intel Xeon).", "r²SCAN relaxation, 128 runs (164 atoms): 96 to 941 s each on 16 vCPUs (AMD EPYC, Intel Xeon).", "HSE06 single point, 4 runs (164 atoms): 360 to 808 s each on 16 vCPUs (AMD EPYC, Intel Xeon)."]}